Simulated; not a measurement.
{"formula": "Cr2B", "space_group": "Fddd", "property": "Raman spectrum", "method": {"name": "harmonic modes at Γ, from force constants by displacements in r²SCAN", "program": "The DFT code, with our own scripts for the modes and their symmetries", "known_error": "In our tests on 8 metals, half of 23 measured Raman lines were met within 2.1%, but three were 13 to 15% off; none of those crystals had an imaginary mode at Γ."}, "notes": ["Only a few kinds of bond are examined in naming a mode's motion, so it may also stretch others.", "The lines' areas aren't calculated.", "The magnetic order has less symmetry than the atoms, and the modes are averaged over its domains, so any splitting that it causes is left out.", "Scattering by magnons is left out.", "A negative frequency is an imaginary one.", "The k-points can move a metal's low modes far: in our tests a denser mesh raised one by half in one metal, and made a large imaginary one real in another.", "The remaining notes are on the crystal's structure and ground state.", "r²SCAN puts the magnetic metals Cr, Fe and Co too low in energy beside many of their compounds, so one that has been made can seem unstable, most of all where that element is among its competing phases.", "r²SCAN can give a metal moments that are too large, or that the real one lacks, and can choose the wrong order."], "caution": "Some of these results are doubtful; see the notes after them.", "values": {"lines_allowed_by_symmetry": 18, "strongest_line_cm-1": null, "strongest_line_percent_of_area": null, "strongest_line_efficiency_1e-9_per_cm_per_sr": null, "total_efficiency_1e-9_per_cm_per_sr": null, "lines": null, "optical_modes_by_where_symmetry_allows_them": {"Raman": "3Ag + 4B1g + 5B2g + 6B3g", "infrared": "3B1u + 4B2u + 5B3u", "neither Raman nor infrared": "3Au"}}, "structure": {"origin_choice": 2, "cell": {"a": 4.228, "b": 7.338, "c": 14.582}, "sites": [["Cr", "16f", 0.125, 0.2908, 0.125], ["Cr", "16g", 0.125, 0.125, 0.5412], ["B", "16g", 0.125, 0.125, 0.2505]], "relaxed_in": "r²SCAN", "starting_structure": "a calculated one from the Materials Project"}, "ground_state": {"method": "r²SCAN", "program": "dft", "energy_above_hull_meV_per_atom": 58, "magnetic_order": "antiferromagnetic"}, "notes_on_the_results": {"notes": ["In r²SCAN the crystal has no gap, so any laser would be in resonance.", "An imaginary frequency means that in r²SCAN the crystal would distort along that vibration. Moving the atoms along the vibration at 74i cm⁻¹ would lower the space group to C2/c.", "Its harmonic spectrum, by frozen waves, has a mode of 66i cm⁻¹ at Γ, so the crystal may distort at 0 K, and all of this is for the undistorted structure. r²SCAN can invent an imaginary mode in a magnetic metal: in our test it gave a stable ferromagnet (hcp Co) a large one, in two programs. In those waves only one wavevector has an imaginary mode, as in that test, so it may well be invented, and no frequency here counts as a value.", "The remaining notes are on the crystal's structure and ground state.", "In its magnetic order, a distortion shifts atoms by up to 0.02 Å, which is averaged out in the structure that is given."]}, "run_times": {"this_property": ["r²SCAN finite-difference Γ-point phonons with their ground state (12 atoms, 768 k-points, spin-polarised): 86 min on 16 vCPUs (AMD EPYC)."]}}